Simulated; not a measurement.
{"formula": "Ra4CaS5", "space_group": "R-3m", "property": "electric field gradients and quadrupole couplings", "method": {"name": "r²SCAN+rVV10", "program": "dft", "known_error": "In our tests on 74 crystals, 83 quadrupole couplings of various elements lay typically 10% from the measured ones, and within 25% four times in five, though small ones can be far off."}, "notes": ["The gradients are for atoms at rest. Vzz is the tensor's principal value of largest size. A coupling is the size of eQVzz/h, for the isotope's tabulated quadrupole moment Q (Stone, IAEA, INDC(NDS)-0833, 2021). A site's number counts its element's sites in the structure's order.", "We haven't compared a gradient at Ra1 and Ra2 with measurement, so the known error doesn't cover it.", "The values leave out spin–orbit coupling.", "The remaining notes are on the crystal's structure and ground state.", "Nearly all the compounds of Ra from which the hull is built are copies of like elements' compounds, so a missing competing phase is likelier than usual.", "The gap in r²SCAN+rVV10 is typically 20 to 30% too narrow, by our tests."], "structure": {"cell": {"a": 4.517, "c": 55.854}, "sites": [["Ra", "6c", 0, 0, 0.2017], ["Ra", "6c", 0, 0, 0.3949], ["Ca", "3a", 0, 0, 0], ["S", "3b", 0, 0, 0.5], ["S", "6c", 0, 0, 0.0966], ["S", "6c", 0, 0, 0.3068]], "relaxed_in": "r²SCAN+rVV10", "starting_structure": "a guess, made by putting other elements into another crystal's structure, with its cell estimated from like compounds, by learned potentials and a fit to DFT's volumes"}, "values": {"sites": {"Ra1": {"Vzz_1e21_V_per_m2": -7.97, "asymmetry": 0.0}, "Ra2": {"Vzz_1e21_V_per_m2": -6.56, "asymmetry": 0.0}, "Ca": {"Vzz_1e21_V_per_m2": 1.51, "asymmetry": 0.0, "isotope": "43Ca", "quadrupole_coupling_size_MHz": 1.49, "highest_NQR_line_MHz": 0.32}, "S1": {"Vzz_1e21_V_per_m2": 0.56, "asymmetry": 0.0, "Vzz_axis": "along c", "isotope": "33S", "quadrupole_coupling_size_MHz": 0.934, "highest_NQR_line_MHz": 0.467}, "S2": {"Vzz_1e21_V_per_m2": 0.54, "asymmetry": 0.0, "Vzz_axis": "along c", "isotope": "33S", "quadrupole_coupling_size_MHz": 0.91, "highest_NQR_line_MHz": 0.455}, "S3": {"Vzz_1e21_V_per_m2": -1.4, "asymmetry": 0.0, "Vzz_axis": "along c", "isotope": "33S", "quadrupole_coupling_size_MHz": 2.35, "highest_NQR_line_MHz": 1.18}}}, "ground_state": {"method": "r²SCAN+rVV10", "program": "dft", "energy_above_hull_meV_per_atom": 51, "magnetic_order": "none"}, "notes_on_the_results": {"notes": ["By Löwdin's projections, S1's p orbital along the axis of Vzz holds 1.60 electrons, and the two across it 1.61 each on average; S2's p orbital along the axis of Vzz holds 1.60 electrons, and the two across it 1.61 each on average; S3's p orbital along the axis of Vzz holds 1.65 electrons, and the two across it 1.63 each on average. These counts move charge from anions to cations, so they compare only between sites with like neighbours, and to about 0.03 electron. In our tests an imbalance of under 0.2 electron followed the gradient poorly."]}, "run_times": {"this_property": ["r²SCAN+rVV10 single point with electric field gradients (10 atoms, 128 k-points): 34 s on 4 vCPUs (Intel Xeon).", "r²SCAN+rVV10 single point (10 atoms, 128 k-points): 43 s on 4 vCPUs (Intel Xeon).", "Together these used 5.1 vCPU-minutes."]}}